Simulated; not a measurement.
{"formula": "LaNiRu", "space_group": "Imma", "property": "orbital make-up of the electronic states", "method": {"name": "r²SCAN, with Löwdin's projections of the states", "program": "our DFT code", "known_error": "In our tests on 61 crystals, our DFT code and VASP agreed within 0.05 eV on a centre and 1 point on a share nine times in ten, but another choice of orbitals often changes a share by 10 to 60% of itself, and typically moves a centre by 0.1 eV, or by 0.3 for an early metal's d and 0.7 for a metal's p."}, "notes": ["Our DFT code projects the states on free atoms' orbitals, made orthogonal by Löwdin's method, and our own script averages over energy, so counts and shares are approximate.", "A shell's centre is the mean energy of the middle 80% of its filled states, over all its element's atoms, and its marks are the means around their 10% and 90% points. Its count includes its share of the bonds, so a formally empty shell has one too.", "Energies are from the Fermi level, and states are counted down to −12 eV, or −17 for La 5d. A shell may have gaps between its marks, so its centre is a mean and needn't be a level. Weight in a distant band can pull a mark far out, and the centre too.", "Densities of states are of both spins, and are converged to about 5%, except beside narrow peaks and in dips. Those at the Fermi level are averaged over about 0.1 eV, so beside a steep edge they take in its tail.", "The rest of the states lies in shells that aren't named, such as most elements' outer s, or in no orbital, as between the atoms. Most metals' empty p shells aren't projected on, so their neighbours' counts and shares take in part of that weight.", "The d shell of La is wide enough to take in part of the neighbours' states, so its weight in the filled states and at the Fermi level can be too high.", "The f shell of La is empty in the free atom, so its count is mixed in from other states, and its weight in the filled states and at the Fermi level depends much on the projection."], "caution": "The crystal's structure or ground state is in some doubt; see the notes after the results.", "structure": {"cell": {"a": 5.076, "b": 5.319, "c": 7.798}, "sites": [["La", "4e", 0, 0.25, 0.6206], ["Ni", "4a", 0, 0, 0], ["Ru", "4c", 0.25, 0.25, 0.25]], "relaxed_in": "r²SCAN", "starting_structure": "a calculated one from the Open Quantum Materials Database"}, "values": {"filled_shells": {"La 5d": {"electrons_per_atom": 2.4, "centre_eV": -2.58, "lower_mark_eV": -4.6, "upper_mark_eV": -0.8}, "La 4f": {"electrons_per_atom": 0.3, "centre_eV": -1.69, "lower_mark_eV": -3.4, "upper_mark_eV": -0.4}, "Ni 3d": {"electrons_per_atom": 8.8, "centre_eV": -1.73, "lower_mark_eV": -2.9, "upper_mark_eV": -0.7}, "Ru 4d": {"electrons_per_atom": 7.3, "centre_eV": -2.3, "lower_mark_eV": -4.1, "upper_mark_eV": -0.6}}, "states_at_the_fermi_level_per_eV_per_atom": 0.69, "mean_states_per_eV_per_atom_in_ranges_from_the_fermi_level": {"−1.5 to 0 eV": 1.53, "−0.3 to 0 eV": 0.75, "0 to 0.3 eV": 0.61, "0 to 1.5 eV": 0.72}, "shares_at_the_fermi_level_percent": {"Ru 4d": 41, "Ni 3d": 31, "La 5d": 16, "La 4f": 3, "the rest": 9}, "states_at_the_fermi_level_per_eV_per_atom_of_its_element": {"La 5d": 0.34, "La 4f": 0.058, "Ni 3d": 0.64, "Ru 4d": 0.85}}, "ground_state": {"method": "r²SCAN", "program": "our DFT code", "energy_above_hull_meV_per_atom": 0, "magnetic_order": "ferromagnetic", "kind_of_order_is_decided_in_this_method": false}, "notes_on_the_results": {"notes": ["Within 1.5 eV of the Fermi level the density of states, per eV and atom and averaged over about 0.1 eV, is highest (2.18) at −1.20 eV. Within 1.5 eV of the Fermi level it is lowest (0.59) at +0.20 eV.", "The remaining notes are on the crystal's structure and ground state.", "The magnetic order is undecided, since the lowest states are too close to rank with confidence. DFT often gives a metal weak moments that the real one lacks, so this one's may not be real."]}, "run_times": {"this_property": ["Our DFT code, r²SCAN single point with density of states (6 atoms, 9×9×9 k-mesh, 17×17×17 k-mesh for the density of states, spin-polarised): 59 s on 16 vCPUs (AMD EPYC)."]}}